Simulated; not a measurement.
{"formula": "CuWO4", "space_group": "P-1", "property": "core-level shift in X-ray photoemission", "of": {"line": "Cu 2p", "reference": "copper, in space group 225"}, "method": {"name": "r²SCAN without spin–orbit coupling, with a core electron lifted to the lowest empty level on one atom in a supercell of 96 atoms, and the valence electrons relaxed (ΔSCF). Our own script subtracts the reference crystal's result", "program": "VASP 6.6.1, with our DFT code and pydefect 0.10.1 for a charged supercell's images", "known_error": "Our only tests on magnets were ten lines of Fe, Co, Ni, NiO, Co₃Sn₂S₂, CuBi₂O₄ and VN (to which r²SCAN gives moments), of which divalent Cu's lay 1.9 eV below the measured one with the electron lifted as here, and the others from 0.7 below to 0.4 above, while in ionic oxides without moments most lines were about 1 eV too high."}, "notes": ["Counted from the valence band's top, as the known error's measurements of such crystals are too, a shift tells as much of that top as of the atom's charge. Counted from the Fermi level, as most spectra are, the line would lie higher by up to that top's real distance from the conduction band. The top is r²SCAN's, whose error differs between kinds of state, so a small shift between two crystals with unlike tops may be the functional's.", "A positive shift is a higher binding energy than the reference's. The initial-state part is from the level's depth in the ground state, and the screening part is positive where the hole is screened less well than in the reference. Satellites, vibrations and surfaces are left out.", "The reference was calculated at its measured structure.", "The remaining notes are on the crystal's structure and ground state.", "r²SCAN can choose the wrong magnetic order, or give one to a crystal that really has none."], "caution": "Some of these results are doubtful; see the notes after them.", "values": {"binding_energy_from_the_valence_band_top_eV": 930.62, "binding_energy_shift_eV": -2.08, "initial_state_part_eV": -0.71, "screening_part_eV": -1.37, "counted_from": "the valence band's top", "reference_counted_from": "the Fermi level"}, "structure": {"cell": {"a": 4.72, "b": 4.874, "c": 5.874, "alpha": 87.78, "beta": 82.03, "gamma": 86.96}, "sites": [["Cu", "2i", 0.0065, 0.2476, 0.3447], ["W", "2i", 0.4779, 0.2551, 0.8279], ["O", "2i", 0.2348, 0.9036, 0.3806], ["O", "2i", 0.2491, 0.4297, 0.649], ["O", "2i", 0.2832, 0.9485, 0.911], ["O", "2i", 0.2858, 0.4289, 0.1206]], "relaxed_in": "r²SCAN", "starting_structure": "a measured one from the Crystallography Open Database"}, "ground_state": {"method": "r²SCAN", "program": "our DFT code", "energy_above_hull_meV_per_atom": 4, "magnetic_order": "antiferromagnetic"}, "notes_on_the_results": {"notes": ["Divalent Cu's line probably comes out about 2 eV too low, so even the shift's sign may be wrong.", "The spins were started in the crystal's antiferromagnetic order. The reference, copper, is calculated with no moments allowed, so any shift includes what the moments themselves do. The calculated moment on Cu, if it is real, would split the line into a multiplet. That is left out, since the level is averaged over both spins, so a spectrum's tallest peak may lie elsewhere. The hole changes its atom's valence moment from 0.7 to 0.0 μB. A real line then has satellites, and this is the energy of its best screened part.", "In r²SCAN, whose gaps are usually too narrow, the hole pulls an empty level down to the valence band, and electrons fall into it. That makes the energy less sure than usual. With the core electron taken out, the supercell's charge then spreads through that band, and a point charge's correction for its periodic images doesn't apply. So the energy is a neutral supercell's, in which the core electron stays, and which has no such correction. That stands for photoemission with the lowered level filled, since taking an electron from the valence band's top, far from the hole, costs nothing on this scale. If a real hole pulls such a level down too, its line has satellites, and this is the energy of its best screened part.", "The level's depth is from the crystal's own cell, and the screening part from two runs of the supercell with the same settings, with the hole and without. There the hole's atom is a species of its own, and the others may have softer PAW files. The neutral supercell was run beside a charged one, and is taken since its energy is lower than that one's with the correction. Its valence band's top is placed by a further run of the crystal's own cell, with the other atoms' PAW files.", "The remaining notes are on the crystal's structure and ground state.", "Without a U, the gap in r²SCAN of a compound with moments on an open d shell can be several times too narrow."]}, "run_times": {"this_property": ["Our DFT code, PBEsol+U DFPT permittivity and Born charges with their ground state (24 atoms, 80 k-points, further k-points of its own for the field's response, spin-polarised): 98 s on 16 vCPUs (AMD EPYC).", "pydefect, image-charge correction: 2 s on 4 vCPUs (AMD EPYC).", "Its runs, timed or not, include those on its reference."]}}